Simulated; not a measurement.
{"formula": "LaTa3O9", "space_group": "Pnma", "property": "point defect", "of": {"defect": "Ta vacancy", "site": ["Ta", "4a", 0, 0, 0]}, "method": {"name": "HSE06 supercell at one k-point, with the atoms held where r²SCAN left them after a search in PBEsol, and corrected for its size", "program": "VASP 6.6.1, with our DFT code for the band gap and the permittivities, and pydefect 0.10.1 for the correction", "known_error": "This sort of defect wasn't checked systematically, but donors' levels deeper than 0.1 eV were 0.3 eV from measured ones on average, and anion vacancies' 0.5 eV."}, "notes": ["Charges from +3 to −5 were calculated, in a supercell of 104 atoms whose images lie 10.1 Å apart. There, at one mean-value k-point, away from Γ, VASP relaxed 73 defect structures with PBEsol, and then, with r²SCAN, the best at each charge that the defect held. A relaxation stops, often at its first step in the second functional, once it is predicted to gain under 4 meV more in the first or 8 meV in the second, and that gain is counted. One that runs out of steps may have up to 50 meV left. The size correction (after Kumagai and Oba) uses a static permittivity taken as 30 to over 200 by axis. In our DFT code's perturbation theory with r²SCAN a polar vibration is too near zero in frequency to fix the permittivity, and that vibration is taken as real and very soft. Of two sites it is on the one that is lowest at a charge of −5, by 0.11 eV in PBEsol. Its other charges were started only there, and on another site its levels may differ.", "Only the nearest neighbours are listed, so longer bonds may be left out.", "The remaining notes are on the crystal's structure and ground state.", "In a wide-gap oxide of Ti, V, Nb, Ta, Mo or W, the gap in r²SCAN is typically 0 to 15% below the measured edge of absorption, by our tests."], "caution": "Some of these results are doubtful; see the notes after them.", "structure": {"cell": {"a": 6.589, "b": 7.685, "c": 12.528}, "sites": [["La", "4c", 0.0486, 0.25, 0.5231], ["Ta", "4a", 0, 0, 0], ["Ta", "8d", 0.2188, 0.0022, 0.2836], ["O", "4c", 0.1918, 0.25, 0.3186], ["O", "4c", 0.2938, 0.25, 0.7959], ["O", "4c", 0.4364, 0.25, 0.5204], ["O", "8d", 0.0271, 0.0327, 0.1565], ["O", "8d", 0.0899, 0.017, 0.6657], ["O", "8d", 0.2165, 0.5278, 0.4568]], "relaxed_in": "r²SCAN", "starting_structure": "a measured one from the Crystallography Open Database"}, "values": {"host_band_gap_eV": 4.29, "stable_charges": null, "transition_levels": [{"charges": "+3/+2", "above_valence_band_eV": 0.57, "below_conduction_band_eV": 3.73}, {"charges": "+2/0", "above_valence_band_eV": null, "below_conduction_band_eV": null}, {"charges": "0/-1", "above_valence_band_eV": 1.5, "below_conduction_band_eV": 2.79}, {"charges": "-1/-5", "above_valence_band_eV": 1.92, "below_conduction_band_eV": 2.37}]}, "ground_state": {"method": "r²SCAN", "program": "our DFT code", "energy_above_hull_meV_per_atom": 0, "magnetic_order": "none"}, "notes_on_the_results": {"notes": ["VASP then ran HSE06 on nine of the defect's structures and on the perfect cell, with the atoms held. Those are the states that were stable in r²SCAN or might become so, and the hybrid hasn't tested any other charge. The valence-band top is the perfect cell's highest level, moved by r²SCAN's step from its k-point to the true top, and the gap of 4.3 eV is HSE06's by our DFT code. These values leave out spin–orbit coupling, which narrows the ground state's gap by 0.03 eV.", "The study in r²SCAN has these doubts. The closed shell at a charge of +1 came out unstable beside a stable open one, from whose structure it wasn't started. So a lower form or spin of it may have been missed, and its energy and levels aren't settled. The hybrid ran only on its structures, so a level beside a charge of +1 isn't settled here either.", "As the Fermi level rises through the gap, the defect's charge seems to go from +3 to +2, then 0, then −1, then −5. (+3/+2) lies 0.57 eV above the valence-band top and 3.73 eV below the conduction-band bottom. (+2/0) isn't settled, and came out 1.40 eV above the valence-band top and 2.90 eV below the conduction-band bottom. It takes more than one electron at once, but there the charge +1 lies 0.00 eV higher, so near that a negative U isn't shown. (0/−1) lies 1.50 eV above the valence-band top and 2.79 eV below the conduction-band bottom. (−1/−5) lies 1.92 eV above the valence-band top and 2.37 eV below the conduction-band bottom. It takes more than one electron at once (negative U), and there the charge −2 lies 0.37 eV higher, −3 lies 0.48 eV higher and −4 lies 0.36 eV higher.", "Counting from the valence-band top, the study from r²SCAN's energies, in the same gap, has (+3/+2) at 0.55 eV; (+2/0) at 1.23 eV; (0/−1) at 1.52 eV; (−1/−5) at 1.82 eV. Not all of that study's levels are settled.", "At a charge of −5, its 6 nearest O (at first 1.96 to 1.98 Å away) move about 0.15 Å outwards. At a charge of −1, one O atom nearby moves 1.9 Å, into the empty site, and then has 2 O at 1.45 to 1.49 Å, while one other O atom moves 1.0 Å towards the site. At a charge of 0, with one unpaired electron and 77% of the atoms' spin on two O, one O atom nearby moves 1.9 Å, into the empty site, and then has 2 O at 1.34 to 1.40 Å, while one other O atom moves 1.0 Å towards the site. At a charge of +2, with one unpaired electron and 86% of the atoms' spin on two O, one O atom nearby moves 2.0 Å, into the empty site, and then has 2 O at 1.31 to 1.42 Å, while one other O atom moves 1.0 Å towards the site, and 5 atoms have between them formed 3 O–O bonds of 1.31 to 1.51 Å. At a charge of +3, one O atom nearby moves 2.0 Å, into the empty site, and then has 2 O at 1.42 to 1.47 Å, while one other O atom moves 1.3 Å towards the site, and 6 atoms have between them formed 4 O–O bonds of 1.42 to 1.52 Å.", "At a charge of 0, HSE06 leaves a force of 1.8 eV/Å, net of any in the perfect cell, on an atom, so that state might gain up to some tenths of an eV by relaxing.", "At a charge of −3 at least one starting structure didn't settle, or rearranged the whole cell, and is left out. At a charge of −3 or above, the vacancy's holes can bond the anions around it in many ways. So further starting structures brought those anions together, or moved one towards the empty site. The most promising new structures, if any, were also relaxed in r²SCAN, and count where it finds them clearly lower. A still lower one isn't ruled out. At a charge of −5 the correction for the cell's size is 1.5 eV. It takes the charge as a point, and hasn't been tested here at so high a charge, so what rests on that state is less sure than usual.", "In the study in r²SCAN, the last hole at a charge of +3 is bound hardly more deeply, if at all, than one that traps itself in the perfect crystal, which gains 0.54 eV with its self-interaction avoided. So it may belong or pass to the host, and that charge may not be stable. In such a compound of Ta, HSE06's gap may be too wide as well as too narrow, and the levels' depths err with it.", "Another form of this crystal is 4 meV per atom lower, so this one may be unstable to a distortion that this supercell can't hold."]}, "run_times": {"this_property": ["Our DFT code, r²SCAN single point (52 atoms, 18 k-points): 13 s on 16 vCPUs (AMD EPYC).", "Our DFT code, HSE06 single point (52 atoms, 8 k-points): 3.9 min on 16 vCPUs (AMD EPYC).", "Our DFT code, r²SCAN single point with band energies (52 atoms, 32 k-points, bands at 4 k-points): 14 s on 16 vCPUs (AMD EPYC).", "Our DFT code, r²SCAN DFPT Γ-point phonons, permittivity and Born charges with their ground state (52 atoms, 18 k-points, further k-points of its own for the field's response): 5.3 min on 16 vCPUs (AMD EPYC).", "Our DFT code, r²SCAN DFPT Γ-point phonons with their ground state (52 atoms, 72 k-points): 11 min on 16 vCPUs (AMD EPYC).", "pydefect, finite-size charge corrections, 92 runs: 2 to 5 s each on 4 vCPUs, summing to 5.8 min.", "Its runs, timed or not, include those on the perfect crystal, and the semilocal search for the defect's structures."]}}